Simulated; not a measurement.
{"formula": "Cu2HgSnTeS3", "space_group": "Cm", "property": "lattice thermal conductivity", "of": {"temperature_K": 300}, "method": {"name": "the phonons' Boltzmann equation with three-phonon, four-phonon and isotope scattering but none by electrons, and wave-like tunnelling between branches, on forces from r²SCAN", "program": "The DFT code, phono3py 4.13 and FourPhonon 1.3, with our own scripts for the force constants", "known_error": "In our test of r²SCAN near 300 K on 44 crystals that are bonded in three dimensions, it lay typically 13% above single crystals' measured values and 50% above polycrystals', and one in ten was off by a factor of 2. None of those was a metal or a magnet, or held hydrogen."}, "notes": ["Te and S are ordered here on sites with like surroundings, over which a real sample may mix them at random. The conductivity is the ordered model's. Scattering by disorder is left out, so the disordered alloy's may be several times lower, above all where it mixes unlike masses.", "The conductivity is a mean over directions, for the perfect lattice as it is at 0 K, whether or not that survives to this temperature.", "The force constants were fitted to the forces in 178 randomly displaced supercells, without the long-range forces of Born charges, which need a gap.", "In r²SCAN the crystal has no gap, or one of under 0.1 eV. Heat that electrons carry, which is most of a good metal's, is left out, and so is their scattering of phonons. In our test, InAs, InSb and black phosphorus, whose calculated gaps are under 0.1 eV, came within 13% of their measured conductivities. Cu, TiC and θ-TaN came within 15% of the lattice's part in published calculations that have that scattering, but W was 4 times as high. Al was about 2 to 3.5 times as high as published even without it. TiN, HfN, TaC and NbC, which were checked for their high values, were 4 to 9 times as high as published lattice parts.", "The strongest bonds set the cubic forces' share, which says little of a loosely held atom.", "The carriers' medians are weighted by the heat that each mode carries, and that of the free path needn't be the product of the other two. These medians follow whichever modes still carry the heat, so more scattering can raise them.", "Branches are counted from the lowest at each wavevector.", "The phonons' mesh has 1,458 wavevectors, and a listed mode's share of the heat is that of all its equivalent wavevectors together. The modes nearest Γ also stand for the longer waves that the mesh misses, so their shares, and those of the lowest frequencies, depend on the mesh. The four-phonon rates are sampled at random, so the lifetime and share of a mode that is scattered mostly that way can be far off.", "Tunnelling between branches is in the conductivity, and is left out of the shares of the heat and of the medians.", "The heat capacity and the diffusivity too are the vibrations' alone.", "The supercells' electrons are smeared by 0.2 eV, which weakens any anomaly that comes from the Fermi surface.", "Wavevectors q are in the reciprocal axes of the conventional cell.", "The values leave out spin–orbit coupling.", "The remaining notes are on the crystal's structure and ground state.", "r²SCAN puts Cu's and Ag's filled d levels too high, so such a compound's gap is typically 0.6 to 1.1 eV too narrow, and can close."], "structure": {"cell": {"a": 8.133, "b": 8.127, "c": 6.918, "beta": 125.11}, "sites": [["Cu", "4b", 0, 0.2234, 0], ["Hg", "2a", 0.4889, 0, 0.4655], ["Sn", "2a", 0.9668, 0, 0.4674], ["Te", "2a", 0.3774, 0, 0.7744], ["S", "2a", 0.8794, 0, 0.7538], ["S", "4b", 0.3453, 0.2612, 0.1969]], "relaxed_in": "r²SCAN", "starting_structure": "a calculated one from the Open Quantum Materials Database"}, "values": {"conductivity_W_per_m_K": 1.5, "conductivity_by_axis_W_per_m_K": {"a": 1.5, "b": 1.7, "c": 1.3}, "principal_conductivities_W_per_m_K": [1.1, 1.5, 1.7], "isotopically_pure_conductivity_W_per_m_K": 1.5, "conductivity_in_100_nm_grains_W_per_m_K": 0.95, "conductivity_by_axis_within_one_100_nm_grain_W_per_m_K": {"a": 0.98, "b": 1.1, "c": 0.83}, "frequency_below_which_heat_is_carried_in_100_nm_grains_cm-1": {"50%": 35, "90%": 94}, "percent_of_heat_by_the_lowest_three_branches_in_100_nm_grains": 55, "lattice_thermal_diffusivity_mm2_per_s": 0.87, "isochoric_heat_capacity_MJ_per_m3_K": 1.67, "heat_carriers": {"median_free_path_nm": 46, "median_speed_km_per_s": 1.7, "median_lifetime_ps": 24, "percent_of_heat_capacity_that_carries_half_the_heat": 0.38}, "frequency_below_which_heat_is_carried_cm-1": {"50%": 24, "90%": 82}, "percent_of_heat_by_frequency_cm-1": {"0 to 10": 9, "10 to 20": 30, "20 to 30": 23, "30 to 40": 8, "40 to 50": 5, "50 to 60": 8, "60 to 70": 4, "70 to 80": 3, "80 to 90": 2, "90 to 100": 3, "over 100": 5}, "percent_of_heat_by_branch": {"1": 27, "2": 29, "3": 14, "4": 7, "5": 5, "6": 4, "7 to 24": 14}, "modes_that_carry_the_most_heat": [{"branch": 1, "at": "q = (1/9, 1/9, −1/9)", "equivalent_wavevectors": 4, "frequency_cm-1": 12, "speed_km_per_s": 2.0, "lifetime_ps": 110, "percent_of_heat": 3.0}, {"branch": 1, "at": "q = (1/9, 1/9, 0)", "equivalent_wavevectors": 4, "frequency_cm-1": 13, "speed_km_per_s": 2.0, "lifetime_ps": 99, "percent_of_heat": 2.9}, {"branch": 3, "at": "q = (0, 1/9, 0)", "equivalent_wavevectors": 2, "frequency_cm-1": 18, "speed_km_per_s": 3.8, "lifetime_ps": 55, "percent_of_heat": 2.8}, {"branch": 2, "at": "q = (0, 1/9, 0)", "equivalent_wavevectors": 2, "frequency_cm-1": 10, "speed_km_per_s": 2.2, "lifetime_ps": 160, "percent_of_heat": 2.7}, {"branch": 3, "at": "q = (0, 0, 1/9)", "equivalent_wavevectors": 2, "frequency_cm-1": 24, "speed_km_per_s": 3.4, "lifetime_ps": 51, "percent_of_heat": 2.6}, {"branch": 2, "at": "q = (1/9, 0, 0)", "equivalent_wavevectors": 2, "frequency_cm-1": 10, "speed_km_per_s": 1.8, "lifetime_ps": 180, "percent_of_heat": 2.5}, {"branch": 2, "at": "q = (1/9, 1/9, 0)", "equivalent_wavevectors": 4, "frequency_cm-1": 16, "speed_km_per_s": 2.1, "lifetime_ps": 75, "percent_of_heat": 2.2}, {"branch": 1, "at": "q = (0, 1/9, 0)", "equivalent_wavevectors": 2, "frequency_cm-1": 7, "speed_km_per_s": 1.5, "lifetime_ps": 270, "percent_of_heat": 2.2}], "heat_capacity_weighted_anharmonic_linewidth_percent_of_frequency": 3.7, "that_linewidth_without_four_phonon_scattering_percent": 2.4, "cubic_forces_at_classical_thermal_displacements_percent_of_harmonic": 24, "four_phonon_percent_of_heat_carrying_phonons_scattering": 30, "tunnelling_percent_of_conductivity": 6}, "ground_state": {"method": "r²SCAN", "program": "dft", "energy_above_hull_meV_per_atom": 70, "magnetic_order": "none"}, "notes_on_the_results": {"notes": ["The direction of the lowest principal value lies 1° from the normal to a and b.", "The conductivity would be 50% higher without four-phonon scattering, and 1% lower in the relaxation-time approximation.", "Our own correction for the longest sound waves, which phono3py's mesh samples poorly, gives 14% of the conductivity.", "The grains' walls are taken to scatter every phonon. The conductivity in grains includes 0.08 W/(m K) of tunnelling, which was calculated again with the walls' scattering added to the modes' widths. The values by axis within one grain include tunnelling.", "Tunnelling isn't calculated again for the mean values without four-phonon scattering and with one isotope of each element, but is held at 0.08 W/(m K).", "By the fitted force constants, the lowest optical mode at Γ is 38 cm⁻¹, moving the atoms mostly along b, with 55% of its kinetic energy on Hg, 21% on Cu and 18% on Te; and the lowest mode of the waves that double the cell, at q = (0, 0, 1/2), is 26 cm⁻¹, moving the atoms mostly along b, with 69% of its kinetic energy on Hg and 11% on Cu. Under 40 cm⁻¹ the fit can be off by tens of cm⁻¹, and can hide a weak instability. A mode can be low because its atoms are heavy, so these shares needn't show which atom is held most loosely.", "A separate calculation of its harmonic spectrum, by frozen waves, found no imaginary mode at its own wavevectors."]}, "run_times": {"this_property": ["Drawing of randomly displaced supercells: 2 s on 4 vCPUs (AMD EPYC).", "r²SCAN single point, 182 runs: from 13 s (24 atoms, 36 k-points) to 82 s (40 atoms, 60 k-points) on 16 vCPUs (AMD EPYC), summing to 67 min.", "phono3py and FourPhonon, phonon Boltzmann transport with three-phonon scattering and randomly sampled four-phonon processes, after a fit of force constants to given forces (8 atoms, 1,458 three-phonon q-points): 9.4 min on 16 vCPUs (AMD EPYC).", "Together these used 20 vCPU-hours."]}}